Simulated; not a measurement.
{"formula": "InAlSb2", "space_group": "P-4m2", "property": "Bader charges", "method": {"name": "r²SCAN+rVV10, with Bader's analysis of the density", "program": "our DFT code", "known_error": "In our tests on over 100 crystals, our DFT code's and VASP's mean charges of an element differed by 0.01 e in the median, and by about 0.3 e at most, in perchlorates, where our DFT code's match a calculation with all the electrons."}, "notes": ["A Bader charge is not an oxidation state: in a salt it's usually smaller, and in an alloy it also counts how the atoms share the space.", "Our own script averages the atoms' charges, and gives any maximum of the density on a bond between two like atoms of a non-metal or metalloid to those atoms.", "The values leave out spin–orbit coupling.", "The remaining notes are on the crystal's structure and ground state.", "Without spin–orbit coupling, a narrow gap in r²SCAN+rVV10 of a compound of Sb, Te, Hg or Tl can be too wide as well as too narrow.", "With spin–orbit coupling a gap in r²SCAN+rVV10 is usually too narrow, so it needn't be nearer the real one than the gap without."], "values": {"mean_charges_e": {"In": 0.52, "Al": 1.78, "Sb": -1.15}, "mean_basin_volumes_Å3": {"In": 26.8, "Al": 10.6, "Sb": 44.8}}, "structure": {"cell": {"a": 4.476, "c": 6.34}, "sites": [["In", "1a", 0, 0, 0], ["Al", "1c", 0.5, 0.5, 0.5], ["Sb", "2g", 0, 0.5, 0.2669]], "relaxed_in": "r²SCAN+rVV10", "starting_structure": "a calculated one from the Materials Project"}, "ground_state": {"method": "r²SCAN+rVV10", "program": "our DFT code", "energy_above_hull_meV_per_atom": 8, "magnetic_order": "none"}, "notes_on_the_results": {"notes": ["The remaining notes are on the crystal's structure and ground state.", "The crystal lies 8 meV per atom above another structure of this formula, one from Alexandria in space group I-42d."]}, "run_times": {"this_property": ["Our DFT code, r²SCAN+rVV10 single point with Bader charges (4 atoms, 294 k-points): 6 s on 4 vCPUs (AMD EPYC)."]}}